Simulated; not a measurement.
{"formula": "NaBa3Gd3Si6O20", "space_group": "Ama2", "property": "refractive index and optical absorption", "method": {"name": "r²SCAN by independent particles, moved to HSE06's gap, without excitons, local fields, phonons or spin–orbit coupling", "program": "dft", "known_error": "We have no test on magnets, and in our tests on 54 other crystals with direct gaps over 1.2 eV, it missed the refractive index measured below the gap by 3% on average."}, "notes": ["In a magnet one shift for all transitions is crude, and those within an ion's own shell, which colour many such crystals, are missing. r²SCAN misplaces the f levels of Gd, so the transitions from or to them are unreliable.", "The onsets share the error of HSE06's gap. In our tests on 19 crystals other than halides to which it gave over 6 eV, HSE06 missed the measured gap, mostly an edge of absorption, by 0.65 eV on average, and was usually too narrow.", "Coordinates of k are in the reciprocal axes of the conventional cell.", "The remaining notes are on the crystal's structure and ground state.", "The gap in r²SCAN is typically 20 to 30% too narrow, by our tests.", "r²SCAN can choose the wrong magnetic order, or give one to a crystal that really has none."], "caution": "The crystal's structure or ground state is in some doubt; see the notes after the results.", "structure": {"cell": {"a": 14.76, "b": 23.902, "c": 5.546}, "sites": [["Na", "4b", 0.25, 0.1116, 0], ["Ba", "4b", 0.25, 0.4185, 0.0719], ["Ba", "8c", 0.1135, 0.2565, 0.0719], ["Gd", "4a", 0, 0, 0.6474], ["Gd", "8c", 0.0311, 0.3899, 0.6462], ["Si", "4b", 0.25, 0.189, 0.5502], ["Si", "4b", 0.25, 0.3198, 0.6028], ["Si", "8c", 0.057, 0.1506, 0.6069], ["Si", "8c", 0.1397, 0.4999, 0.5828], ["O", "4b", 0.25, 0.0137, 0.0848], ["O", "4b", 0.25, 0.1894, 0.2647], ["O", "4b", 0.25, 0.2513, 0.6787], ["O", "4b", 0.25, 0.3229, 0.3136], ["O", "8c", 0.001, 0.1718, 0.8401], ["O", "8c", 0.0319, 0.1889, 0.3744], ["O", "8c", 0.0336, 0.0882, 0.517], ["O", "8c", 0.0858, 0.0549, -0.0032], ["O", "8c", 0.1085, 0.4738, 0.8393], ["O", "8c", 0.1163, 0.4516, 0.3823], ["O", "8c", 0.162, 0.3452, 0.7413], ["O", "8c", 0.165, 0.157, 0.6803]], "relaxed_in": "r²SCAN", "starting_structure": "a calculated one from the Materials Project"}, "values": {"refractive_index_at_long_wavelengths": 1.68, "electronic_permittivity": 2.83, "refractive_index_at_589_nm": 1.7, "refractive_index_at_589_nm_by_polarisation": {"along a": 1.69, "along b": 1.7, "along c": 1.7}, "birefringence_at_long_wavelengths": 0.01, "birefringence_at_589_nm": 0.01, "abbe_number": 64, "onset_of_direct_absorption_at_1_per_μm_eV": 6.61, "onset_above_band_gap_eV": 0.22, "onset_of_direct_absorption_at_10_per_μm_eV": 7.76, "direct_absorption_at_589_nm_per_μm": 0, "efficiency_of_an_ideal_solar_cell_0.5_μm_thick_by_direct_absorption_percent": 0.0}, "ground_state": {"method": "r²SCAN", "program": "dft", "energy_above_hull_meV_per_atom": 0, "magnetic_order": "antiferromagnetic", "kind_of_order_is_decided_in_this_method": false}, "notes_on_the_results": {"notes": ["Every transition is moved up by 1.31 eV, which makes the least direct gap 6.46 eV, as in HSE06. The band gap in HSE06 is 6.39 eV, and without phonons nothing is absorbed between the two.", "The transition across r²SCAN's least direct gap, at the zone-boundary point k = (0, 0.5, 0.5), is forbidden or nearly so: its Kane energy 2|p|²/m is under 0.01 eV. The first transition at that point whose mean Kane energy is 1 eV or more lies 2.04 eV higher.", "Some polarisation reaches 1 per μm at 6.52 eV, and at 6.68 eV all of them do, a spread of 0.16 eV. By axis, it is first reached at 6.68 eV along a, 6.59 eV along b and 6.52 eV along c. In between, the strongest absorption falls back to 0.82 per μm, at 6.57 eV.", "Up to 13 eV, the mean ε₂, smoothed by 0.1 eV, has a peak of 3.6 at 10.3 eV.", "The remaining notes are on the crystal's structure and ground state.", "The magnetic order is undecided, since the lowest states are too close to rank with confidence."]}, "run_times": {"this_property": ["HSE06 single point with band energies (66 atoms, 6 k-points, bands at 4 k-points, spin-polarised): 2.2 min on 32 vCPUs (AMD EPYC).", "r²SCAN single point with independent-particle optics (66 atoms, 40 k-points, 20-point k-mesh for the optics, 543 bands, k·p interpolation between the k-points, spin-polarised): 6.8 min on 16 vCPUs (AMD EPYC).", "r²SCAN single point with independent-particle optics (66 atoms, 40 k-points, 1 k-point for the optics, 229 empty bands, spin-polarised): 11 min on 16 vCPUs (AMD EPYC).", "Together these used 6.0 vCPU-hours."]}}